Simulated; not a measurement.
{"formula": "Tm3Al2", "space_group": "P4_2/mnm", "property": "a calculation that gave no result", "of": {"calculation": "a search for hops in a learned potential", "settings": {"ion": "Tm", "by": "vacancy"}}, "method": {"name": "a search for hops in a learned potential, for the crystal as relaxed in r²SCAN", "program": "UPET 0.3.1, and our DFT code"}, "notes": ["The remaining notes are on the crystal's structure and ground state.", "Tm is calculated as trivalent, with its 4f electrons held in the core, so their moment and levels are left out. Its PAW file is pslibrary's, regenerated with an added f projector that was set by agreement with VASP."], "caution": "The crystal's structure or ground state is in some doubt; see the notes after the results.", "structure": {"cell": {"a": 8.08, "c": 7.498}, "sites": [["Tm", "4d", 0, 0.5, 0.25], ["Tm", "4f", 0.1518, 0.1518, 0], ["Tm", "4g", 0.2985, 0.7015, 0], ["Al", "8j", 0.3809, 0.3809, 0.1984]], "relaxed_in": "r²SCAN", "starting_structure": "a calculated one from the Materials Project"}, "ground_state": {"method": "r²SCAN", "program": "our DFT code", "energy_above_hull_meV_per_atom": 11, "magnetic_order_without_4f_moments": "antiferromagnetic"}, "notes_on_the_results": {"notes": ["No barrier is given for Tm by vacancies, since the lowest path that was found between Tm's own sites needs a hop of 3.46 Å, while Al's lie 3.01 Å from them, so that a cycle of jumps through those, which isn't tried, may be lower. So DFT had no sound path to calculate. The search ran in the learned potential PET-OMat, in a supercell of 80 atoms that repeats every 13.7 Å, with the crystal's lattice held. The vacancy and its saddles were then relaxed again in a cell of 320 atoms (22.1 Å), whose energies are given. The vacancy is lowest at Tm1. It is 0.27 eV higher at Tm3 and 0.41 eV higher at Tm2. Energies are counted from the vacancy's lowest form. The vacancy's lowest hops are one from Tm1 to Tm3, of 3.46 Å, with its saddle at 0.75 eV; one from Tm1 to Tm1, of 3.75 Å along c, at 0.95 eV. Of 8 candidate hops, 2 were followed to a saddle. As the potential relaxes them, without DFT, the hops that it followed to a saddle cross the crystal in all three directions at 0.75 eV, which fails a check and may be far off. That figure doesn't count as a value. Every barrier, place, length and energy here, but the perfect crystal's, comes from structures that the learned potential relaxed and DFT didn't. Within one search, any second potential only recalculates the energies, with no atom moved, and its figures aren't given here.", "The remaining notes are on the crystal's structure and ground state.", "Only some starts reach its moments, and DFT often gives such a metal moments that the real one lacks, so this one's may not be real. In the real crystal, ordered 4f spins can induce such weak moments, and set their order."]}, "run_times": {"this_calculation": ["The learned potential PET-OMat, relaxations and nudged elastic bands for a vacancy's hops, then single points of the smaller cell in MACE-MPA-0 (79 atoms, at least 2 paths, minima and saddles relaxed again with 319 atoms): 1.9 min on 16 vCPUs (AMD EPYC)."]}}